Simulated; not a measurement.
{"formula": "In2O3", "space_group": "Pbca", "property": "band gap under pressure", "method": {"name": "r²SCAN, from cells of slightly less and more volume with the shape and atoms relaxed, at 0 K", "program": "dft", "known_error": "In our tests of r²SCAN on nine mostly stiff crystals without moments, the gap's dE/d ln V was on average 1.0 eV from the measured one and its dE/dP 7 meV per GPa, though a soft crystal's error per GPa can be many times that."}, "notes": ["The remaining notes are on the crystal's structure and ground state.", "A real form can lie above another if it is made at high pressure or temperature. DFT can also misrank two forms, as r²SCAN puts rutile above anatase, and hcp Co above bcc.", "The gap of an oxide of Zn, Cd, In or tetravalent Sn in r²SCAN is often half the real one."], "caution": "The crystal's structure or ground state is in some doubt; see the notes after the results.", "structure": {"cell": {"a": 5.515, "b": 5.701, "c": 15.948}, "sites": [["In", "8c", 0.0001, 0.2026, 0.0707], ["In", "8c", 0.0025, 0.2432, 0.8182], ["O", "8c", 0.141, 0.1218, 0.2018], ["O", "8c", 0.1468, 0.6588, 0.5523], ["O", "8c", 0.2058, 0.5246, 0.8753]], "relaxed_in": "r²SCAN", "starting_structure": "a calculated one from the Materials Project"}, "values": {"gap_slope_with_pressure_meV_per_GPa": 36.4, "gap_slope_with_log_volume_eV": -6.42, "least_direct_gap_slope_with_log_volume_eV": -6.22, "hydrostatic_bulk_modulus_GPa": 176}, "measured": ["Measured: bulk modulus 189 GPa (powder, synchrotron XRD in a diamond anvil cell)."], "ground_state": {"method": "r²SCAN", "program": "dft", "energy_above_hull_meV_per_atom": 32, "band_gap_eV": 1.7, "magnetic_order": "none"}, "notes_on_the_results": {"notes": ["With 2% less and more volume (steps of 0.02 in ln V), and the shape and atoms relaxed, the pressure changes by +3.68 and −3.37 GPa, which is a bulk modulus of 176 GPa. Each 1% of volume changes a by 0.27%, b by 0.39% and c by 0.34%.", "The r²SCAN gap changes by +127 meV when squeezed and by −130 meV when stretched, so dE/d ln V is −6.42 eV and dE/dP is 36.4 meV per GPa.", "The least direct gap changes by +125 meV when squeezed and by −124 meV when stretched, so its dE/d ln V is −6.22 eV and its dE/dP is 35.3 meV per GPa.", "The remaining notes are on the crystal's structure and ground state.", "The crystal lies 32 meV per atom above another structure of this formula, a measured one (COD 2310009) in space group Ia-3."]}, "run_times": {"this_property": ["r²SCAN relaxation in a fixed cell, 6 runs (40 atoms, 80 k-points): from 21 s (1 step) to 46 s (3 steps) on 16 vCPUs (AMD EPYC), summing to 3.5 min.", "r²SCAN single point with band energies, 3 runs (40 atoms, 18 k-points): from 18 s (bands at 33 k-points) to 22 s (bands at 40 k-points) on 16 vCPUs (AMD EPYC), summing to 58 s.", "Together these used 72 vCPU-minutes."]}}